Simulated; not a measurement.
{"formula": "Cu2CoF8", "space_group": "P-1", "property": "effective masses", "method": {"name": "r²SCAN+U+rVV10 without spin–orbit coupling or phonons, as the bare bands' conductivity masses, averaged over each edge's carriers at 300 K", "program": "The DFT code and BoltzTraP2 26.3.1"}, "notes": ["A carrier's mass is the harmonic mean over directions.", "The distance to the next band is the least at one k-point, among the states within 0.1 eV of the edge.", "The moments are held in their order, which a real crystal may have lost at 300 K. Another order, even of nearly the same energy, can halve or double a heavy mass.", "Values are capped at 50 mₑ. A heavier mass is only rough, and the interpolation's noise can make it far too light.", "These masses can depend strongly on the U, and with the same U two codes differed by a quarter in one of our tests. Real carriers in such a crystal may hop as small polarons, which are left out.", "The remaining notes are on the crystal's structure and ground state.", "r²SCAN+U+rVV10 can choose the wrong magnetic order, or give one to a crystal that really has none.", "With a U, an order of the d orbitals can distort a crystal far more than it really does."], "caution": "Some of these results are doubtful; see the notes after them.", "values": {"electron_mass_mₑ": 32, "electron_masses_by_direction_mₑ": {"at 8° from [10−1]": 19, "at 9° from the normal to the ac plane": 26, "at 9° from [101]": "over 50"}, "electron_density_of_states_mass_mₑ": 15, "effective_density_of_conduction_states_at_300_K_per_cm3": 1.5e+21, "distance_to_the_next_conduction_band_of_its_spin_eV": 0.42, "hole_mass_mₑ": 17, "hole_masses_by_direction_mₑ": {"along b": 6.6, "at 3° from [10−1]": 38, "at 9° from [101]": "over 50"}, "hole_density_of_states_mass_mₑ": 16, "effective_density_of_valence_states_at_300_K_per_cm3": 1.6e+21, "distance_to_the_next_valence_band_of_its_spin_eV": 1.11}, "structure": {"cell": {"a": 4.78, "b": 5.124, "c": 5.426, "alpha": 88.77, "beta": 76.38, "gamma": 84.8}, "sites": [["Cu", "2i", 0.4795, 0.2718, 0.3601], ["Co", "1a", 0, 0, 0], ["F", "2i", 0.2223, 0.1422, 0.1892], ["F", "2i", 0.2455, 0.6786, 0.9607], ["F", "2i", 0.271, 0.6042, 0.4588], ["F", "2i", 0.2868, 0.0791, 0.6803]], "relaxed_in": "r²SCAN+U+rVV10 (U = 2.3 eV on Co)", "starting_structure": "a calculated one from the Alexandria database"}, "ground_state": {"method": "r²SCAN+U+rVV10", "program": "dft", "energy_above_hull_meV_per_atom": 62, "magnetic_order": "antiferromagnetic"}, "notes_on_the_results": {"notes": ["Electrons: 18.6 mₑ at 8° from [10−1], 26.3 at 9° from the normal to the ac plane and 1800 at 9° from [101], with a harmonic mean of 32.5. Their density-of-states mass, with all bands and valleys, is 15.0 mₑ. At the edge's own wavevector, the next band of its spin lies 0.61 eV higher. Among the states within 0.1 eV of the edge, that vertical distance falls to about 0.42 eV.", "Holes: 6.59 mₑ along b, 38.0 at 3° from [10−1] and 4100 at 9° from [101], with a harmonic mean of 16.8. Their density-of-states mass, with all bands and valleys, is 15.7 mₑ. At the edge's own wavevector, the next band of its spin lies 1.26 eV lower. Among the states within 0.1 eV of the edge, that vertical distance falls to about 1.11 eV.", "The gap of these bands, 0.31 eV, is well under HSE06's, 0.77, but HSE06 can overstate the gaps of such compounds, so either may be the nearer.", "The real crystal may be a metal, without these band edges.", "The magnetic cell is twice as large as the crystal's primitive cell. That folds the bands, so the next band can be the same one, brought from another wavevector.", "The remaining notes are on the crystal's structure and ground state.", "The crystal's relaxation began in space group C2/m with 11 atoms in the primitive cell, and didn't keep that symmetry.", "The crystal has moments on Cu, which has no U, and in our tests on such compounds the gap in r²SCAN+U+rVV10 was typically a third of HSE06's."], "on_the_method": {"known_error": "We have no test on magnets or on bands as narrow as its electrons' and holes', whose masses depend strongly on the functional and the U, and whose real carriers often hop as small polarons."}}, "run_times": {"this_property": ["r²SCAN+U+rVV10 single point with band energies, 4 runs (22 atoms, 160 k-points, spin-polarised): from 35 s (bands at 114 k-points) to 77 s (bands at 320 k-points) on 16 vCPUs (AMD EPYC), summing to 3.7 min.", "BoltzTraP2, band interpolation and Boltzmann transport (22 atoms, 6 bands, 220 irreducible k-points): 4 s on 4 vCPUs (AMD EPYC).", "Together these used 59 vCPU-minutes."]}}